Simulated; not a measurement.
{"formula": "Bi3FeO7", "space_group": "P2_1", "property": "surface energy and band edges", "of": {"face": "(0 1 0)", "terminations": ["O, with O at 0.24 Å and Fe at 0.52 Å beneath it as cut", "Bi, with BiO3 at 0.14 Å beneath it as cut"]}, "method": {"name": "r²SCAN+U (U = 2.5 eV on Fe) on a slab, with HSE06 for the band edges that are marked so", "program": "dft"}, "notes": ["The slab's two sides differ, so its energy and stress are their means, and any pair of numbers is in the order of the terminations.", "With a U, the d or f electrons at a face may have several states, and no other was sought.", "The slab is bare and stoichiometric. A learned potential (PET-OMat) chose its cut and starting positions, from which r²SCAN+U relaxed it, with its middle held.", "The values leave out spin–orbit coupling.", "The remaining notes are on the crystal's structure and ground state.", "In our tests on oxides, the gap in r²SCAN with a U missed measured ones by 0.5 eV on average, and was about as often too wide as too narrow.", "r²SCAN+U can choose the wrong magnetic order, or give one to a crystal that really has none."], "caution": "Some of these results are doubtful; see the notes after them.", "values": {"mean_surface_energy_J_per_m2": null, "ionisation_energy_eV": null, "electron_affinity_eV": null}, "structure": {"cell": {"a": 6.353, "b": 7.566, "c": 6.683, "beta": 107.32}, "sites": [["Bi", "2a", 0.0103, 0, 0.4937], ["Bi", "2a", 0.4432, 0.7396, 0.4327], ["Bi", "2a", 0.4515, 0.4828, 0.9815], ["Fe", "2a", 0.0138, 0.251, 0.0164], ["O", "2a", 0.0528, 0.2887, 0.308], ["O", "2a", 0.0827, 0.6959, 0.3109], ["O", "2a", 0.109, 0.5005, 0.9503], ["O", "2a", 0.3123, 0.8199, 0.0909], ["O", "2a", 0.3424, 0.2084, 0.0365], ["O", "2a", 0.3481, 0.4963, 0.6493], ["O", "2a", 0.4249, 0.01, 0.6942]], "relaxed_in": "r²SCAN+U (U = 2.5 eV on Fe)", "starting_structure": "a calculated one from the Alexandria database", "slab": {"atoms": 132, "thickness_A": 22.7, "surface_cell": {"a": 6.35, "b": 12.98, "gamma": 79.5}}}, "ground_state": {"method": "r²SCAN+U", "program": "dft", "energy_above_hull_meV_per_atom": 63, "magnetic_order": "antiferromagnetic"}, "notes_on_the_results": {"notes": ["Those differ slightly, which adds to the error of any difference between the runs, and can by itself fail a check.", "The slab, or the cell that it's set against, may not have kept the crystal's state of spins and orbitals, since the slab has under a quarter of that cell's gap. So its figures are unreliable, and none is given as a value.", "The cut breaks 9.9 Bi–O (2.11 to 2.50 Å) and 2.5 Fe–O (2.07 Å) bonds per nm², besides 4.9 Bi–O (2.71 to 2.72 Å) contacts, for the two new faces together.", "The remaining notes are on the crystal's structure and ground state.", "The crystal's relaxation began in space group C222_1 with 22 atoms in the primitive cell, and didn't keep that symmetry.", "The pattern of the opposed spins is in doubt, since the order that was lowest in rougher runs seems to lack a change of structure by which the ground state gained."], "on_the_method": {"known_error": "None applies, since it gives no value."}}, "run_times": {"this_property": ["The learned potential PET-OMat, first guess at the structure, which DFT may not use (44 atoms): 9 s on 4 vCPUs (Intel Xeon).", "The learned potential PET-OMat, screening and relaxations of candidate slabs, 4 runs: from 1.7 min (at most 96 atoms, 1 face) to 13 min (at most 200 atoms, 8 faces) on 16 vCPUs, summing to 21 min.", "r²SCAN+U single point, 20 runs (spin-polarised): from 42 s (44 atoms, 9 k-points, cell with vacuum) to 27 min (132 atoms, 12 k-points, cell with vacuum) on 16 vCPUs (AMD EPYC), summing to 2.4 h.", "r²SCAN+U single point, 6 runs (spin-polarised, cell with vacuum): from 8.9 min to 2.3 h (both of those: 132 atoms, 40 k-points) on 32 vCPUs, summing to 3.6 h.", "r²SCAN+U relaxation in a fixed cell, 7 runs (spin-polarised, cell with vacuum): from 1.9 min (44 atoms, 12 k-points, 10 steps) to 16 min (88 atoms, 8 k-points, 15 steps) on 16 vCPUs (AMD EPYC), summing to 50 min.", "r²SCAN+U relaxation in a fixed cell (132 atoms, 18 k-points, spin-polarised, cell with vacuum, 8 steps): 13 min on 32 vCPUs (AMD EPYC).", "r²SCAN+U single point with band energies, 4 runs (spin-polarised): from 18 s (22 atoms, 24 k-points, bands at 1 k-point) to 13 min (132 atoms, 12 k-points, bands at 17 k-points, cell with vacuum) on 16 vCPUs (AMD EPYC), summing to 20 min.", "HSE06 single point with band energies (22 atoms, 24 k-points, bands at 3 k-points, spin-polarised): 1.8 min on 16 vCPUs (AMD EPYC).", "HSE06 single point (44 atoms, 9 k-points, spin-polarised, cell with vacuum): 48 min on 16 vCPUs (AMD EPYC).", "HSE06 single point (88 atoms, 8 k-points, spin-polarised, cell with vacuum): 3.0 h on 32 vCPUs (AMD EPYC).", "HSE06 single point, with its SCF unconverged (88 atoms, 8 k-points, spin-polarised, cell with vacuum): 17 min on 32 vCPUs (AMD EPYC).", "HSE06 single point (88 atoms, 6 k-points, spin-polarised, cell with vacuum): 19 min on 16 vCPUs (AMD EPYC).", "Together these used 309 vCPU-hours.", "These runs were for 6 cuts of its faces together."]}}